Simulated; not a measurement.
{"formula": "Ti3C2P", "space_group": "P6_3/mmc", "property": "relaxed structure and formation energy", "method": {"name": "r²SCAN", "program": "dft", "known_error": "On alloys and other crystals with few anions or none in our tests, it missed measured formation enthalpies by 0.05 eV per atom and volumes by 1.5% on average. Its competing phases and elements may have used any of our builds. Put on one zero, their energies agreed within 0.13 meV per atom in nine of ten, but about one magnetic run in fifty ended in another state."}, "notes": ["A learned potential took the relaxation's first steps, and DFT finished it. No distortion of lower symmetry was looked for, except any that an order of spins or orbitals brings, so the crystal may be unstable against one.", "The hull is built from a list of measured and predicted phases of these elements, in the same method. Most of those were relaxed by a learned potential and then loosely by DFT, which in a few left the potential's cell as it was.", "In our tests the cohesive energies of 22 transition metals missed by 0.4 eV per atom on average, and a compound carries its elements' errors in proportion.", "The states at the Fermi level are averaged over about 0.1 eV.", "A label such as Ti1 counts that element's sites, in the structure's order.", "The formation energy is relative to ω-Ti (lower in r²SCAN than its usual form), graphite and black P (measured enthalpies usually start from red P or else from white P, which lies higher).", "Our list of phases has no other structure of this formula, so none was compared."], "values": {"formation_energy_eV_per_atom": -1.09, "energy_above_hull_meV_per_atom": 1, "cohesive_energy_eV_per_atom": 6.53, "band_gap_eV": 0.0, "states_at_fermi_level_per_eV_per_atom": 0.38, "unenhanced_sommerfeld_coefficient_mJ_per_K2_per_mol_of_atoms": 0.9, "density_g_per_cm3": 4.68, "volume_Å3_per_atom": 11.75, "magnetic_order": "none", "dimensions_of_bonding": 3, "is_polar": false, "nearest_neighbours_Å": {"Ti–C": 2.13, "Ti–P": 2.51}, "neighbours": {"Ti1": "6 C at 2.22 Å and 12 Ti (6 at 2.99 and 6 at 3.15 Å) [TiC₆ octahedron]", "Ti2": "3 C at 2.13 Å, 3 P at 2.51 Å and 10 Ti (3 at 2.99, 6 at 3.15 and 1 at 3.44 Å) [TiC₃P₃ octahedron, angles 78 to 95°]", "C": "6 Ti (3 at 2.13 and 3 at 2.22 Å)", "P": "6 Ti at 2.51 Å"}, "lowest_mixture_of_other_formulas": [{"formula": "TiC", "space_group": "Fm-3m", "share_of_atoms": 0.667, "formation_energy_eV_per_atom": -0.98, "structure_is_from": "the Materials Project"}, {"formula": "TiP", "space_group": "P6_3/mmc", "share_of_atoms": 0.333, "formation_energy_eV_per_atom": -1.314, "structure_is_from": "the Materials Project"}], "energy_above_that_mixture_meV_per_atom": 1}, "structure": {"cell": {"a": 3.154, "c": 16.367}, "sites": [["Ti", "2a", 0, 0, 0], ["Ti", "4f", "1/3", "2/3", 0.1448], ["C", "4f", "1/3", "2/3", 0.5772], ["P", "2b", 0, 0, 0.25]], "relaxed_in": "r²SCAN", "before_relaxation": {"source": "a calculated one, made by putting other elements into a structure from the Materials Project or the Crystallography Open Database and relaxing it with the learned potential PET-OMat", "space_group": "P6_3/mmc", "cell": {"a": 3.143, "c": 16.541}, "sites": [["Ti", "2a", 0, 0, 0], ["Ti", "4f", "1/3", "2/3", 0.1436], ["C", "4f", "1/3", "2/3", 0.5769], ["P", "2b", 0, 0, 0.25]]}}, "notes_on_the_results": {"notes": ["Through its 6 C, Ti1 shares edges with 12 Ti, and corners with 6 Ti (Ti–C–Ti 177°). Through its 3 C and 3 P, Ti2 shares a face with 1 Ti, edges with 9 Ti, and corners with 9 Ti (Ti–C/P–Ti 137 to 177°).", "The relaxed crystal is itself among the listed phases, one from OQMD.", "No lower state came from starting with parallel spins."]}, "run_times": {"relaxation_and_ground_state": ["The learned potential PET-MAD, first guess at the structure, which DFT may not use (12 atoms): 10 s on 4 vCPUs (Intel Xeon).", "r²SCAN single point, 5 runs (12 atoms): from 4 s (363 k-points, light settings) to 10 s (768 k-points) on 4 vCPUs, summing to 37 s.", "r²SCAN relaxation (12 atoms, 432 k-points, 5 steps): 41 s on 4 vCPUs (AMD EPYC 7R43).", "r²SCAN single point with band energies (12 atoms, 441 k-points, bands at 153 k-points): 18 s on 4 vCPUs (Intel Xeon 6975P-C).", "Together these used 7.1 vCPU-minutes."]}}